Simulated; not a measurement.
{"formula": "BaGa3Al4", "space_group": "P4/mmm", "property": "relaxed structure and formation energy", "method": {"name": "r²SCAN", "program": "dft", "known_error": "On alloys and other crystals with few anions or none in our tests, it missed measured formation enthalpies by 0.05 eV per atom and volumes by 1.5% on average. Its competing phases and elements may have used any of our builds. Put on one zero, their energies agreed within 0.13 meV per atom in nine of ten, but about one magnetic run in fifty ended in another state."}, "notes": ["A learned potential took the relaxation's first steps, and DFT finished it. No distortion of lower symmetry was looked for, except any that an order of spins or orbitals brings, so the crystal may be unstable against one.", "The hull is built from a list of measured and predicted phases of these elements, in the same method. Most of those were relaxed by a learned potential and then loosely by DFT, which in a few left the potential's cell as it was.", "The states at the Fermi level are averaged over about 0.1 eV.", "A label such as Ga1 counts that element's sites, in the structure's order.", "The formation energy is relative to bcc Ba, α-Ga and fcc Al.", "Our list of phases has no other structure of this formula, so none was compared."], "structure": {"cell": {"a": 4.577, "c": 8.021}, "sites": [["Ba", "1a", 0, 0, 0], ["Ga", "1b", 0, 0, 0.5], ["Ga", "2h", 0.5, 0.5, 0.1624], ["Al", "4i", 0, 0.5, 0.3301]], "relaxed_in": "r²SCAN", "before_relaxation": {"source": "a calculated one from the Alexandria database", "space_group": "P4/mmm", "cell": {"a": 4.619, "c": 8.064}, "sites": [["Ba", "1a", 0, 0, 0], ["Ga", "1b", 0, 0, 0.5], ["Ga", "2h", 0.5, 0.5, 0.163], ["Al", "4i", 0, 0.5, 0.329]]}}, "values": {"formation_energy_eV_per_atom": -0.264, "energy_above_hull_meV_per_atom": 32, "cohesive_energy_eV_per_atom": 3.38, "band_gap_eV": 0.0, "states_at_fermi_level_per_eV_per_atom": 0.18, "unenhanced_sommerfeld_coefficient_mJ_per_K2_per_mol_of_atoms": 0.42, "density_g_per_cm3": 4.49, "volume_Å3_per_atom": 21.01, "magnetic_order": "none", "dimensions_of_bonding": 3, "is_polar": false, "nearest_neighbours_Å": {"Ga–Ga": 2.61, "Ga–Al": 2.65, "Ba–Ga": 3.49}, "neighbours": {"Ba": "8 Ga at 3.49 Å and 8 Al at 3.50 Å", "Ga1": "8 Al at 2.66 Å [cube]", "Ga2": "1 Ga at 2.61 Å, 4 Al at 2.65 Å and 4 Ba at 3.49 Å", "Al": "4 Ga (2 at 2.65 and 2 at 2.66 Å), 5 Al (1 at 2.73 and 4 at 3.24 Å) and 2 Ba at 3.50 Å"}, "lowest_mixture_of_other_formulas": [{"formula": "Al", "share_of_atoms": 0.375}, {"formula": "BaGa4", "space_group": "I4/mmm", "share_of_atoms": 0.312, "formation_energy_eV_per_atom": -0.509, "structure_is_from": "the Materials Project"}, {"formula": "BaGa2Al2", "space_group": "I4/mmm", "share_of_atoms": 0.312, "formation_energy_eV_per_atom": -0.438, "structure_is_from": "the Materials Project"}], "energy_above_that_mixture_meV_per_atom": 32}, "notes_on_the_results": {"notes": ["No moments survive from a start with parallel spins."]}, "run_times": {"relaxation_and_ground_state": ["The learned potential PET-MAD, first guess at the structure, which DFT may not use (8 atoms): 13 s on 4 vCPUs (AMD EPYC).", "r²SCAN single point, 4 runs (8 atoms): from 8 s (75 k-points, spin-polarised) to 11 s (512 k-points) on 4 vCPUs (AMD EPYC), summing to 37 s.", "r²SCAN relaxation (8 atoms, 216 k-points, 6 steps): 14 s on 4 vCPUs (AMD EPYC).", "r²SCAN relaxation (8 atoms, 512 k-points, 5 steps): 8 s on 16 vCPUs (AMD EPYC).", "r²SCAN single point with band energies (8 atoms, 294 k-points, bands at 144 k-points): 6 s on 16 vCPUs (AMD EPYC).", "Together these used 8.0 vCPU-minutes."]}}